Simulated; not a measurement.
{"formula": "Al2O3", "space_group": "R-3c", "property": "a dopant's or impurity's charge states, levels and formation energy", "of": {"defect": "As on Al's site"}, "series": ["Guests on Al's site in Al2O3 (R-3c)", "As on Al's site in different crystals"], "results": {"r²SCAN": {"method": {"name": "r²SCAN supercell at one k-point, searched from several starting structures in PBEsol, corrected for its size, and set against HSE06's band edges, with the energies of the states that are stable or nearly so from a larger supercell of 190 atoms", "program": "VASP 6.6.1 for the supercells and the alignment of the band edges, and our DFT code for the host's permittivities, gap in HSE06 and competing phases, with our own scripts for the search, the relaxations and the size correction", "known_error": "As it's run here, against 16 measured levels of s and p elements on a site (12 in Si or Ge), this method was 0.09 eV off on average, or 7% of the gap (34% at worst), where guessing mid-gap is 31% off. That passed our mark. It gave no value for 2 more. The tests of the method as it's run here weren't blind: the calculation, and our rules for which values count, were refined after results on those cases had been seen, though nothing was fitted to them. Formation energies were checked only for 8 interstitial 3d metals in Si, and were 0.43 eV (16%) from measured ones on average, and mostly too low.", "formation_energies": "They are VASP's, all shifted by under 0.01 eV, which is our DFT code's difference from it on single points at a charge of 0, each with its own elements. That is because VASP's PAW files here are lighter. At a charge of −4 the shifted energy still lies about 0.19 eV above our DFT code's."}, "values": {"host_band_gap_in_HSE06_eV": 8.11, "stable_charges": [2, 0, -1, -2, -4], "further_charges_may_be_stable": true, "transition_levels": [{"charges": "+2/0", "above_valence_band_eV": 3.67, "below_conduction_band_eV": 4.44}, {"charges": "0/-1", "above_valence_band_eV": 6.16, "below_conduction_band_eV": 1.95}, {"charges": "-1/-2", "above_valence_band_eV": 6.63, "below_conduction_band_eV": 1.48}, {"charges": "-2/-4", "above_valence_band_eV": 7.62, "below_conduction_band_eV": 0.49}], "formation_energy_with_fermi_level_at_valence_band_top_eV": {"+2": -4.26, "+1": -0.43, "0": 3.08, "-1": 9.24, "-2": 15.87, "-3": 23.73, "-4": 31.11}, "formation_energy_with_fermi_level_in_mid_gap_eV": 3.08, "growth_for_these_energies": {"favours_the_defect": "most", "chemical_potentials_from_elements_at_0_K_eV": {"As": -0.95, "Al": -5.99}, "in_equilibrium_with": ["solid Al₄As₂O₉ (structure by analogy)"]}, "unpaired_electrons": {"+2": 0, "0": 0, "-1": 1, "-2": 0, "-4": 0}, "capture_of_a_carrier": {"charge_before": 2, "captures": "electron", "zero_phonon_line_eV": 4.28, "relaxation_energy_eV": 2.05, "mean_phonon_energy_meV": 91, "huang_rhys_factor": 22.4, "classical_barrier_to_nonradiative_capture_eV": 0.61, "emission_peak_if_radiative_eV": 2.23, "emission_width_at_300_K_eV": 1.05}}, "bader_charges": {"method": "Bader's partition of r²SCAN's density in our DFT code, on VASP's structures and spins, in units of e. They are usually much smaller than formal charges.", "by_the_cell's_charge": {"+2": {"guest": 2.9, "atom_that_it_replaces": 2.6, "nearest_neighbours": [{"element": "O", "count": 6, "mean_charge": -1.51, "in_the_perfect_crystal": -1.73}]}, "0": {"guest": 1.77, "atom_that_it_replaces": 2.6, "nearest_neighbours": [{"element": "O", "count": 6, "mean_charge": -1.6, "in_the_perfect_crystal": -1.73}]}, "−1": {"guest": 1.2, "atom_that_it_replaces": 2.6, "nearest_neighbours": [{"element": "O", "count": 3, "mean_charge": -1.6, "in_the_perfect_crystal": -1.73}]}, "−2": {"guest": 0.55, "atom_that_it_replaces": 2.6, "nearest_neighbours": [{"element": "O", "count": 3, "mean_charge": -1.62, "in_the_perfect_crystal": -1.73}]}, "−4": {"guest": -0.83, "atom_that_it_replaces": 2.6, "nearest_neighbours": [{"element": "O", "count": 1, "mean_charge": -1.55, "in_the_perfect_crystal": -1.73}]}}}, "second_code": {"method": "Our DFT code repeated the stable states in r²SCAN as single points on VASP's structures and spins, with its own PAW files and its own energies of the elements. It then searched each for a lower electronic state, with the spin free and the atoms held. The structures, the band edges, any change in a larger supercell and any hydrogen-like estimate are taken from the first calculation, so those aren't checked.", "levels_above_valence_band": {"(+2/0)": {"VASP_eV": 3.67, "dft_eV": 3.73, "difference_as_percent_of_the_gap": 0.8}, "(0/−1)": {"VASP_eV": 6.16, "dft_eV": 6.13, "difference_as_percent_of_the_gap": -0.4}, "(−1/−2)": {"VASP_eV": 6.63, "dft_eV": 6.58, "difference_as_percent_of_the_gap": -0.5}, "(−2/−4)": {"VASP_eV": 7.62, "dft_eV": 7.57, "difference_as_percent_of_the_gap": -0.7}}, "formation_energy_from_the_elements_in_mid_gap": {"VASP_eV": 8.11, "dft_eV": 8.11, "difference_as_percent": 0.0}, "search_by_charge": {"+2": "It found no state more than 0.05 eV lower.", "0": "It found no state more than 0.05 eV lower.", "−1": "It found no state more than 0.05 eV lower.", "−2": "It found no state more than 0.05 eV lower.", "−4": "It found no state more than 0.05 eV lower."}}, "g0w0": {"method": "Our DFT code ran G₀W₀ from r²SCAN, without spin–orbit coupling, on the host's own cell, with a k-mesh of 3×3×3, and on the defect's closed shells, with the supercell's 80 sites and one k-point. A closed shell's quasiparticle gives the level with the atoms held, and our own code corrects that for the cell's size, taking its charge as a point. VASP's energy of the relaxation that follows is added where an electron leaves, and subtracted where one arrives. A level that takes several electrons at once is the mean of its steps. These levels weren't converged in the cell's size or checked against measurements, and a d or f level can depend strongly on the functional from which G₀W₀ starts.", "host's_gap_eV": 9.68, "levels": {"(+2/0)": {"r²SCAN's_level_as_percent_of_HSE06's_gap": 45, "G₀W₀'s_level_above_its_valence_band_eV": 4.39, "as_percent_of_its_gap": 45, "steps": [{"from_charge": 2, "to_charge": 1, "G₀W₀'s_level_with_the_atoms_held_eV": 6.72, "r²SCAN's_relaxation_energy_eV": 2.05}, {"from_charge": 0, "to_charge": 1, "G₀W₀'s_level_with_the_atoms_held_eV": 2.9, "r²SCAN's_relaxation_energy_eV": 1.25, "change_in_a_larger_supercell_eV": -0.04}]}, "(0/−1)": {"r²SCAN's_level_as_percent_of_HSE06's_gap": 76, "G₀W₀'s_level_above_its_valence_band_eV": 6.91, "as_percent_of_its_gap": 71, "steps": [{"from_charge": 0, "to_charge": -1, "G₀W₀'s_level_with_the_atoms_held_eV": 9.27, "r²SCAN's_relaxation_energy_eV": 2.3, "change_in_a_larger_supercell_eV": -0.06}]}, "(−1/−2)": {"r²SCAN's_level_as_percent_of_HSE06's_gap": 82, "G₀W₀'s_level_above_its_valence_band_eV": 7.26, "as_percent_of_its_gap": 75, "steps": [{"from_charge": -2, "to_charge": -1, "G₀W₀'s_level_with_the_atoms_held_eV": 5.93, "r²SCAN's_relaxation_energy_eV": 1.42, "change_in_a_larger_supercell_eV": -0.09}]}, "(−2/−4)": {"r²SCAN's_level_as_percent_of_HSE06's_gap": 94, "G₀W₀'s_level_above_its_valence_band_eV": 8.44, "as_percent_of_its_gap": 87, "steps": [{"from_charge": -2, "to_charge": -3, "G₀W₀'s_level_with_the_atoms_held_eV": 10.92, "r²SCAN's_relaxation_energy_eV": 1.93, "change_in_a_larger_supercell_eV": -0.18}, {"from_charge": -4, "to_charge": -3, "G₀W₀'s_level_with_the_atoms_held_eV": 6.27, "r²SCAN's_relaxation_energy_eV": 1.89, "change_in_a_larger_supercell_eV": -0.09}]}}}}, "HSE06": {"method": {"name": "HSE06 supercell at one k-point, with the atoms relaxed from where r²SCAN left them after a search in PBEsol, and corrected for its size, with r²SCAN's changes of energy in a larger supercell of 190 atoms", "program": "Our DFT code, after the semilocal runs in VASP 6.6.1, with our own scripts for the search, the relaxations and the size correction", "known_error": "As it's run here, against 18 measured levels of s and p elements on a site (13 in Si or Ge), this method was 0.08 eV off on average, or 9% of the gap (36% at worst), and mostly too high, where guessing mid-gap is 32% off. That passed our mark. The tests of the method as it's run here weren't blind: the calculation, and our rules for which values count, were refined after results on those cases had been seen, though nothing was fitted to them."}, "values": {"host_band_gap_eV": 8.12, "stable_charges": [2, 0, -1, -2, -4], "further_charges_may_be_stable": true, "transition_levels": [{"charges": "+2/0", "above_valence_band_eV": 3.7, "below_conduction_band_eV": 4.42}, {"charges": "0/-1", "above_valence_band_eV": 6.06, "below_conduction_band_eV": 2.06}, {"charges": "-1/-2", "above_valence_band_eV": 6.41, "below_conduction_band_eV": 1.71}, {"charges": "-2/-4", "above_valence_band_eV": 7.46, "below_conduction_band_eV": 0.66}]}}, "DD-RSH-CAM": {"method": {"name": "DD-RSH-CAM supercell at one k-point, with the atoms relaxed from where r²SCAN left them after a search in PBEsol, and corrected for its size, with r²SCAN's changes of energy in a larger supercell of 190 atoms", "program": "Our DFT code, after the semilocal runs in VASP 6.6.1, with our own scripts for the search, the relaxations and the size correction", "known_error": "As it's run here, against 16 measured levels of s and p elements on a site (13 in Si or Ge), this method was 0.10 eV off on average, or 10% of the gap (42% at worst), and mostly too high, where guessing mid-gap is 31% off. That passed our mark. It gave no value for 2 more. The tests of the method as it's run here weren't blind: the calculation, and our rules for which values count, were refined after results on those cases had been seen, though nothing was fitted to them."}, "values": {"host_band_gap_eV": 9.99, "stable_charges": [2, 0, -1, -2, -4], "further_charges_may_be_stable": true, "transition_levels": [{"charges": "+2/0", "above_valence_band_eV": 5.22, "below_conduction_band_eV": 4.77}, {"charges": "0/-1", "above_valence_band_eV": 7.19, "below_conduction_band_eV": 2.8}, {"charges": "-1/-2", "above_valence_band_eV": 7.64, "below_conduction_band_eV": 2.35}, {"charges": "-2/-4", "above_valence_band_eV": 8.7, "below_conduction_band_eV": 1.29}]}}}, "agreement": "The functionals r²SCAN, HSE06 and DD-RSH-CAM agree that this defect can turn positive (a donor level) or negative (an acceptor level), and that it is stable at a charge of +2, 0, −1, −2 and −4. A level counts here however deep it is, and needn't dope the crystal. Further charges may be stable in each. Of the levels that can be compared, (+2/0) differs most: r²SCAN, HSE06 and DD-RSH-CAM put it 45%, 46% and 52% of the way up their gaps, and differ by 7% of the gap. These results aren't independent: the hybrids start from r²SCAN's structures and spins, or from each other's, and try no other charge, and r²SCAN takes HSE06's band edges.", "formation_energy_from_the_elements_in_mid_gap": {"about": "The guest comes from its element at 0 K, and any atom that it replaces returns to its own, so no compound limits their chemical potentials. The Fermi level is in the middle of HSE06's gap, and each method has its own lowest charge there. The elements have r²SCAN's structures and magnetic orders in each method, but for weak moments and moves worth under 0.05 eV, and any change that r²SCAN found in a larger supercell is added in each. Unless it's noted otherwise, the r²SCAN and rev-vdW-DF2 values are VASP's, shifted by our DFT code's difference from it on single points in r²SCAN. The HSE06 value comes from the same code and supercells as its levels, with no dispersion forces. The rev-vdW-DF2 value comes from single points in VASP on r²SCAN's structures and spins, at each charge within 0.5 eV of the lowest in r²SCAN. HSE06's and rev-vdW-DF2's formation energies haven't been checked against measurements.", "r²SCAN": {"program": "VASP, shifted towards our DFT code", "charge": 0, "energy_eV": 8.11}, "HSE06": {"program": "our DFT code", "charge": 0, "energy_eV": 7.97, "by_charge_with_fermi_level_at_valence_band_top_eV": {"+2": 0.58, "0": 7.97, "−1": 14.03, "−2": 20.44, "−4": 35.36}}, "rev-vdW-DF2": {"program": "VASP, shifted towards our DFT code", "charge": 0, "energy_eV": 7.41}, "agreement": {"on_the_sign": "they agree", "spread_eV": 0.7, "spread_as_percent_of_the_mean_size": 9}}, "explaining_quantities": {"about": "These are for the first supercell, and the charges that came out stable, except those whose energy is only an estimate. Each functional relaxes from the last one's structure, and stops once it's predicted to gain under 8 meV more (16 in r²SCAN, after its first step), so distances may be a few hundredths of an Å off its own minimum, or still the last one's. One k-point can split bonds that should be equal, by as much as 6% for a soft centre in a narrow gap, and so a splitting of that size doesn't show a real distortion. A guest's move off its site may be false too. Orbitals are Kohn–Sham ones at the supercell's one k-point, which misses the band edges, and count from that functional's own valence-band top with no correction for the cell's charge, so they aren't transition levels. The nearest atoms needn't all be bonded.", "host_band_edges_on_r²SCAN's_structure_with_the_mean_potentials_aligned": {"r²SCAN": {"valence_band_top_eV": 0.0, "conduction_band_bottom_eV": 7.15}, "HSE06": {"valence_band_top_eV": -0.88, "conduction_band_bottom_eV": 7.23}}, "host_static_permittivity_in_r²SCAN_principal_values": [9.4, 9.4, 11.4], "r²SCAN": {"moments_and_shares": "within VASP's atomic spheres", "nearest_atoms_of_the_replaced_atom_Å": {"O": [1.86, 1.86, 1.86, 1.97, 1.97, 1.97]}, "by_charge": {"+2": {"nearest_atoms_Å": {"O": [1.8, 1.8, 1.81, 1.89, 1.89, 1.89]}, "guest_off_its_site_Å": 0.06, "largest_move_of_a_host_atom_Å": 0.13, "the_cell's_moment_μB": 0, "highest_filled_orbital": {"eV": -0.21, "percent_on_the_guest": 0}, "lowest_empty_orbital": {"eV": 4.61, "percent_on_the_guest": 38}}, "0": {"no_atom_moved_in_this_functional": true, "nearest_atoms_Å": {"O": [2.01, 2.01, 2.01, 2.15, 2.14, 2.15]}, "guest_off_its_site_Å": 0.11, "largest_move_of_a_host_atom_Å": 0.21, "the_cell's_moment_μB": 0, "highest_filled_orbital": {"eV": 2.46, "percent_on_the_guest": 28}, "lowest_empty_orbital": {"eV": 6.67, "percent_on_the_guest": 56}}, "-1": {"nearest_atoms_Å": {"O": [1.97, 1.98, 1.98, 2.58, 2.58, 2.58]}, "guest_off_its_site_Å": 0.61, "largest_move_of_a_host_atom_Å": 0.31, "the_cell's_moment_μB": 1, "moment_on_the_guest_μB": 0.45, "highest_filled_orbital": {"eV": 4.25, "percent_on_the_guest": 61}, "lowest_empty_orbital": {"eV": 6.0, "percent_on_the_guest": 65}}, "-2": {"nearest_atoms_Å": {"O": [1.99, 2.0, 2.0, 2.8, 2.8], "Al": [2.74]}, "guest_off_its_site_Å": 0.83, "largest_move_of_a_host_atom_Å": 0.35, "the_cell's_moment_μB": 0, "highest_filled_orbital": {"eV": 4.83, "percent_on_the_guest": 61}, "lowest_empty_orbital": {"eV": 7.56, "percent_on_the_guest": 48}}, "-4": {"nearest_atoms_Å": {"O": [1.89, 2.44, 2.59], "Al": [2.35, 2.39, 2.43]}, "guest_off_its_site_Å": 1.13, "largest_move_of_a_host_atom_Å": 1.5, "the_cell's_moment_μB": 0, "highest_filled_orbital": {"eV": 4.35, "percent_on_the_guest": 42}, "lowest_empty_orbital": {"eV": 7.7, "percent_on_the_guest": 29}}}}, "HSE06": {"moments_and_shares": "Hirshfeld's and Voronoi's, in our DFT code", "nearest_atoms_of_the_replaced_atom_Å": {"O": [1.86, 1.86, 1.86, 1.97, 1.97, 1.97]}, "by_charge": {"+2": {"nearest_atoms_Å": {"O": [1.79, 1.79, 1.8, 1.88, 1.88, 1.88]}, "guest_off_its_site_Å": 0.07, "largest_move_of_a_host_atom_Å": 0.13, "the_cell's_moment_μB": 0, "highest_filled_orbital": {"eV": -0.23, "percent_on_the_guest": 0}, "lowest_empty_orbital": {"eV": 6.14, "percent_on_the_guest": 30}}, "0": {"nearest_atoms_Å": {"O": [2.01, 2.01, 2.01, 2.13, 2.14, 2.14]}, "guest_off_its_site_Å": 0.1, "largest_move_of_a_host_atom_Å": 0.21, "the_cell's_moment_μB": 0, "highest_filled_orbital": {"eV": 2.77, "percent_on_the_guest": 25}, "lowest_empty_orbital": {"eV": 7.94, "percent_on_the_guest": 45}}, "-1": {"nearest_atoms_Å": {"O": [1.97, 1.97, 1.97, 2.58, 2.58, 2.58]}, "guest_off_its_site_Å": 0.62, "largest_move_of_a_host_atom_Å": 0.3, "the_cell's_moment_μB": 1, "moment_on_the_guest_μB": 0.59, "highest_filled_orbital": {"eV": 4.52, "percent_on_the_guest": 55}, "lowest_empty_orbital": {"eV": 7.06, "percent_on_the_guest": 55}}, "-2": {"nearest_atoms_Å": {"O": [1.99, 1.99, 1.99, 2.78, 2.78], "Al": [2.76]}, "guest_off_its_site_Å": 0.8, "largest_move_of_a_host_atom_Å": 0.34, "the_cell's_moment_μB": 0, "highest_filled_orbital": {"eV": 5.08, "percent_on_the_guest": 53}, "lowest_empty_orbital": {"eV": 8.71, "percent_on_the_guest": 36}}, "-4": {"nearest_atoms_Å": {"O": [1.88, 2.44, 2.59], "Al": [2.34, 2.4, 2.42]}, "guest_off_its_site_Å": 1.13, "largest_move_of_a_host_atom_Å": 1.5, "the_cell's_moment_μB": 0, "highest_filled_orbital": {"eV": 4.54, "percent_on_the_guest": 40}, "lowest_empty_orbital": {"eV": 8.75, "percent_on_the_guest": 24}}}}, "DD-RSH-CAM": {"moments_and_shares": "Hirshfeld's and Voronoi's, in our DFT code", "nearest_atoms_of_the_replaced_atom_Å": {"O": [1.86, 1.86, 1.86, 1.97, 1.97, 1.97]}, "by_charge": {"+2": {"nearest_atoms_Å": {"O": [1.78, 1.78, 1.78, 1.86, 1.86, 1.87]}, "guest_off_its_site_Å": 0.07, "largest_move_of_a_host_atom_Å": 0.13, "the_cell's_moment_μB": 0, "highest_filled_orbital": {"eV": -0.24, "percent_on_the_guest": 0}, "lowest_empty_orbital": {"eV": 8.77, "percent_on_the_guest": 30}}, "0": {"nearest_atoms_Å": {"O": [2.01, 2.01, 2.02, 2.12, 2.13, 2.13]}, "guest_off_its_site_Å": 0.1, "largest_move_of_a_host_atom_Å": 0.21, "the_cell's_moment_μB": 0, "highest_filled_orbital": {"eV": 3.24, "percent_on_the_guest": 27}, "lowest_empty_orbital": {"eV": 10.01, "percent_on_the_guest": 44}}, "-1": {"nearest_atoms_Å": {"O": [1.96, 1.96, 1.96, 2.6, 2.6, 2.6]}, "guest_off_its_site_Å": 0.63, "largest_move_of_a_host_atom_Å": 0.29, "the_cell's_moment_μB": 1, "moment_on_the_guest_μB": 0.61, "highest_filled_orbital": {"eV": 4.83, "percent_on_the_guest": 56}, "lowest_empty_orbital": {"eV": 9.07, "percent_on_the_guest": 55}}, "-2": {"nearest_atoms_Å": {"O": [1.99, 1.99, 1.99, 2.82, 2.82], "Al": [2.72]}, "guest_off_its_site_Å": 0.84, "largest_move_of_a_host_atom_Å": 0.33, "the_cell's_moment_μB": 0, "highest_filled_orbital": {"eV": 5.48, "percent_on_the_guest": 55}, "lowest_empty_orbital": {"eV": 10.71, "percent_on_the_guest": 35}}, "-4": {"nearest_atoms_Å": {"O": [1.86, 2.5, 2.63], "Al": [2.33, 2.41, 2.42]}, "guest_off_its_site_Å": 1.17, "largest_move_of_a_host_atom_Å": 1.54, "the_cell's_moment_μB": 0, "highest_filled_orbital": {"eV": 4.99, "percent_on_the_guest": 46}, "lowest_empty_orbital": {"eV": 10.76, "percent_on_the_guest": 21}}}}}, "structure": {"host": {"relaxed_in": "r²SCAN", "relaxed_by": "our DFT code", "cell": {"a": 4.759, "c": 12.996}, "sites": [["Al", "12c", 0, 0, 0.1481], ["O", "18e", 0.3064, 0, 0.25]], "starting_structure": "a measured one from the Crystallography Open Database"}, "defect_in_r²SCAN": {"supercell_vectors_Å": [[-4.759, -8.244, 0.0], [-9.519, 0.0, 0.0], [-4.759, -2.748, -8.664]], "the_16_nearest_atoms_from_the_guest_by_charge_Å": {"+2": [["O", -1.59, 0.08, -0.86], ["O", 0.73, -1.41, -0.85], ["O", 0.86, 1.34, -0.85], ["O", -0.73, 1.22, 1.24], ["O", -0.69, -1.25, 1.24], ["O", 1.43, 0.02, 1.24], ["Al", 0.0, 0.0, 2.72], ["Al", -2.44, 1.41, 0.43], ["Al", 0.0, -2.83, 0.43], ["Al", 2.45, 1.42, 0.43], ["O", -1.43, -2.75, -0.9], ["O", -1.65, 2.62, -0.9], ["O", 3.1, 0.13, -0.9], ["Al", -2.39, -1.41, -1.77], ["Al", -0.03, 2.78, -1.77], ["Al", 2.42, -1.36, -1.77]], "0": [["O", -1.86, 0.11, -0.76], ["O", 0.83, -1.67, -0.76], ["O", 1.03, 1.56, -0.76], ["O", -0.8, 1.3, 1.51], ["O", -0.72, -1.34, 1.51], ["O", 1.53, 0.05, 1.51], ["Al", 0.0, 0.0, 2.76], ["Al", -2.42, 1.39, 0.6], ["Al", 0.01, -2.79, 0.6], ["Al", 2.42, 1.41, 0.6], ["O", -1.45, -2.74, -0.72], ["O", -1.65, 2.62, -0.73], ["O", 3.1, 0.12, -0.72], ["Al", -2.41, -1.4, -1.6], ["Al", 2.42, -1.39, -1.6], ["Al", -0.01, 2.79, -1.6]], "-1": [["O", 1.07, 1.64, -0.25], ["O", -1.96, 0.1, -0.25], ["O", 0.89, -1.75, -0.25], ["O", -0.82, 1.34, 2.04], ["O", 1.58, 0.04, 2.04], ["O", -0.75, -1.39, 2.04], ["O", 1.66, -0.11, -2.38], ["O", -0.74, 1.49, -2.38], ["O", -0.92, -1.39, -2.38], ["Al", 2.37, 1.38, 1.13], ["Al", -2.38, 1.36, 1.13], ["Al", 0.01, -2.74, 1.13], ["Al", -0.01, 2.81, -1.11], ["Al", -2.43, -1.41, -1.11], ["Al", 2.44, -1.4, -1.11], ["Al", 0.0, 0.0, 3.08]], "-2": [["O", -1.99, 0.11, -0.04], ["O", 0.9, -1.78, -0.05], ["O", 1.09, 1.67, -0.05], ["Al", 0.0, 0.0, -2.74], ["O", -0.84, 1.36, 2.3], ["O", -0.76, -1.4, 2.3], ["O", 1.59, 0.04, 2.3], ["O", 1.77, -0.11, -2.2], ["O", -0.97, -1.48, -2.2], ["O", -0.8, 1.58, -2.21], ["Al", 2.45, -1.41, -0.89], ["Al", -2.44, -1.42, -0.89], ["Al", -0.01, 2.83, -0.89], ["Al", 2.34, 1.36, 1.36], ["Al", 0.0, -2.71, 1.35], ["Al", -2.35, 1.35, 1.36]], "-4": [["O", 1.59, -0.7, 0.75], ["Al", -0.45, -1.91, 1.29], ["Al", 2.13, -0.58, -0.92], ["Al", -0.36, -1.94, -1.42], ["O", -2.27, 0.89, -0.18], ["O", 0.77, 2.47, -0.17], ["O", -1.16, -0.64, 2.36], ["O", -1.34, -0.57, -2.32], ["O", 1.22, 1.02, 2.34], ["O", -1.97, -2.03, -0.17], ["O", 1.38, 0.76, -2.41], ["Al", -2.79, -0.6, -0.98], ["O", 2.87, 1.04, -0.22], ["Al", 1.94, 2.15, 1.18], ["Al", -0.34, 0.79, -3.1], ["O", 0.39, -3.19, -0.11]]}}}, "notes": {"on all the methods": ["Charges from +2 to −4 were calculated, in a supercell of 80 atoms whose images lie 9.5 Å apart. There, at one mean-value k-point, away from Γ, VASP relaxed 91 defect structures with PBEsol, and then, with r²SCAN, the best at each charge that the defect held. A relaxation stops, often at its first step in the second functional, once it is predicted to gain under 4 meV more in the first or 8 meV in the second (16 after its first step), and that gain is counted. One that runs out of steps may have up to 50 meV left. The size correction (after Kumagai and Oba) uses a static permittivity of 9.4 to 11.4 by axis. Of the structures in PBEsol, 44 began from random distortions, at charges of +2, +1, 0, −1, −2, −3 and −4. Where PBEsol left other forms near the best there, the lowest few were relaxed in r²SCAN too. Last, twelve in PBEsol began from the best structure of a nearby charge. That stage, with its finds carried to nearby charges, lowered the first supercell's own state by 0.40 eV at −4.", "Only the nearest neighbours are listed, so longer bonds may be left out.", "Every value leaves out spin–orbit coupling, which in r²SCAN hardly changes the host's gap.", "The host was relaxed with its symmetry kept. On a coarser k-mesh that both codes took, VASP's gap with the supercell's PAW files differs from our DFT code's in HSE06 by −0.025 eV (−0.3%), and in DD-RSH-CAM by −0.117 eV (−1.2%). The conduction-band bottom is set by our DFT code's gap, so depths below it from VASP's cells would change by as much against VASP's own.", "DD-RSH-CAM's share of exact exchange comes from the electronic permittivity in r²SCAN, and wasn't made self-consistent. Fitted to the screening in the random-phase approximation on r²SCAN's bands, its inverse range is 1.56 Å⁻¹.", "The search can still miss a lower structure. In 91 settled defects of a random sample, twelve further random starting structures at each charge that they held lowered the least energy at some Fermi level by over 0.1 eV in 11, in r²SCAN's first supercell. The median of those falls was 0.4 eV (17% of the gap), and the largest 1.9 eV. Counting unstable charges too, 27 of 424 states fell by over 0.1 eV. This record's values include no such further random structures.", "At a charge of −4, the stage with random starts replaced the search's earlier state, for a gain of under 0.5 eV. That earlier state didn't go on to any larger supercell or hybrid, where it could be the lower. ", "To scale any error here, 0.1 eV is 1.2% of this crystal's gap in HSE06. The tests and other runs of ours that the methods' notes cite mostly used earlier builds of the programs."], "on r²SCAN": ["Aligned by the mean electrostatic potential, HSE06's valence-band top lies 0.88 eV below r²SCAN's, and its conduction-band bottom 0.07 eV above r²SCAN's, whose gap is 7.15 eV with the supercell's settings. Unless it is said below, a deep level stays put while those edges move, so its depth changes by that edge's shift.", "With r²SCAN, VASP also relaxed the states that are stable or nearly so in a larger supercell, of 190 atoms whose images lie 12.7 Å apart, and corrected them likewise. That changed their energies by 0.00 eV at +2, −0.01 eV at +1, −0.05 eV at 0, −0.11 eV at −1, −0.21 eV at −2, −0.39 eV at −3 and −0.48 eV at −4. The results include those changes, while the structures and the relaxation that follows a capture are the first cell's. Any other charge takes the change of the nearest one that was repeated. Counting from the valence-band top, the first cell alone gave (+2/0) at 3.69 eV; (0/−1) at 6.23 eV; (−1/−2) at 6.72 eV; (−2/−4) at 7.75 eV. A still larger cell might move (−2/−4) by up to as much again, either way.", "The level (+2/0) takes more than one electron at once (negative U), and there the charge +1 lies 0.16 eV higher. The level (−2/−4) takes more than one electron at once (negative U), and there the charge −3 lies 0.24 eV higher.", "At a charge of +2, it has 6 O at 1.80 to 1.89 Å, where Al had 6 O at 1.86 to 1.97 Å. At a charge of 0, it has 6 O at 2.01 to 2.15 Å, where Al had 6 O at 1.86 to 1.97 Å. At a charge of −1, with one unpaired electron and 67% of the atoms' spin on one As, it has 3 O at 1.98 Å, where Al had 6 O at 1.86 to 1.97 Å (of which 3 O are now 2.58 Å away), and lies 0.6 Å off the site. At a charge of −2, it has 3 O at 2.00 Å, where Al had 6 O at 1.86 to 1.97 Å (of which 3 O are now 2.80 Å away), and lies 0.8 Å off the site. At a charge of −4, it has 1 O at 1.89 Å, where Al had 6 O at 1.86 to 1.97 Å (of which 5 O are now 2.44 to 3.24 Å away), and lies 1.1 Å off the site, and one O atom has moved 1.5 Å off its site.", "At a charge of +2 the defect can capture an electron from the conduction-band bottom, which frees 4.28 eV. The atoms then move, by 1.6 amu^½ Å in mass-weighted distance, and give 2.05 eV to phonons, so the emission peaks at 2.23 eV. Of that relaxation, 0.48 eV is the correction for the cell's size, mostly for the ions' polarisation beyond it. The motion and its forces are only those within the cell. By the forces that set off that motion, the phonons' mean energy is 91 meV, and so the Huang–Rhys factor is 22. That makes the band 1.02 eV wide at half its height in the cold, and 1.05 eV at 300 K. The two states' parabolas cross 0.61 eV up, which is the classical barrier to capture without light. Any error in HSE06's gap passes into these energies. This capture is at the level (+2/+1), 3.83 eV above the valence-band top and 4.28 eV below the conduction-band bottom. That isn't among the levels above, since the state at a charge of +1 misses being stable by 0.16 eV where it comes nearest. In that state, with one unpaired electron and 69% of the atoms' spin on one As and three O, it has 6 O at 1.93 to 2.03 Å, where Al had 6 O at 1.86 to 1.97 Å. Stiff modes rule the phonons' mean energy, so the Huang–Rhys factor is a lower bound. In our tests of an earlier version of this method in GaN, emission peaks were 0.15 to 0.9 eV too low, or 4 to 26% of its gap.", "The search stops at a charge of −4, though the defect may have room for more electrons. So a level may be missing, and the formation energy too high where the Fermi level is high.", "O₂ is taken as no richer than at 1000 K and 1 bar, and all else is at 0 K. With the Fermi level less than 2.13 eV above the valence-band top, or less than 0.33 eV below the conduction-band bottom, its energy is below zero, so it would form until it had pushed the Fermi level back.", "The size correction reaches 3.3 eV in the first supercell, so the energy at a charge of −3 and −4 is less sure. HSE06 often makes so wide a gap too narrow, by a few tenths of an eV or, in the widest, by over 2 eV, so levels may lie further from one edge or both than is given, and one just inside the true gap may be missed. The edges' error also passes into the formation energies of charged states, and of those with a shallow or localised carrier.", "The chemical potentials rest on energies at 0 K in r²SCAN, by our DFT code, of the elements, the host and any competing phases, each relaxed within its symmetry and searched for lower magnetic states in small cells. Those phases were picked from lists of known and predicted crystals by earlier calculations and learned potentials' estimates, so one may have been missed. Unmeasured cells that seem to be only the host with a little of the guest weren't counted.", "The formation energy depends only on the difference between the two chemical potentials, and other pairs may give the same.", "The potentials depend on a compound of which our lists have no measured structure. If it isn't really so stable, the defect would usually cost less."], "on HSE06": ["Our DFT code then relaxed the perfect cell and seven of the defect's structures in HSE06, on the same lattice. The perfect cell's atoms hardly moved. The valence-band top and the gap of 8.12 eV are HSE06's by our DFT code for the crystal's own cell, whose atoms were relaxed likewise, but on a k-mesh and with its symmetry kept. That widened the gap by 0.01 eV.", "At each structure's end our DFT code searched for a lower electronic state, with the net spin free. The atoms were held in that search, so it can miss a state that is lower only once they have moved. For the states that count it found none more than 0.03 eV lower.", "With r²SCAN, VASP also relaxed the states that are stable or nearly so in a larger supercell, of 190 atoms whose images lie 12.7 Å apart, and corrected them likewise. That changed their energies by 0.00 eV at +2, −0.01 eV at +1, −0.05 eV at 0, −0.11 eV at −1, −0.21 eV at −2, −0.39 eV at −3 and −0.48 eV at −4. HSE06 wasn't run in that cell, and its energies at those charges are given the same changes. A still larger cell might move a level by up to as much again, either way. Any other charge takes the change of the nearest one that was repeated.", "As the Fermi level rises through the gap, the defect's charge goes from +2 to 0, then −1, then −2, then −4. (+2/0) lies 3.70 eV above the valence-band top and 4.42 eV below the conduction-band bottom. It takes more than one electron at once (negative U), and there the charge +1 lies 0.26 eV higher. (0/−1) lies 6.06 eV above the valence-band top and 2.06 eV below the conduction-band bottom. (−1/−2) lies 6.41 eV above the valence-band top and 1.71 eV below the conduction-band bottom. (−2/−4) lies 7.46 eV above the valence-band top and 0.66 eV below the conduction-band bottom. It takes more than one electron at once (negative U), and there the charge −3 lies 0.27 eV higher.", "Counting from the valence-band top, the study from r²SCAN's energies, in HSE06's gap of 8.11 eV on r²SCAN's structure, has (+2/0) at 3.67 eV; (0/−1) at 6.16 eV; (−1/−2) at 6.63 eV; (−2/−4) at 7.62 eV.", "At a charge of +2, it has 6 O at 1.79 to 1.88 Å, where Al had 6 O at 1.86 to 1.97 Å. At a charge of 0, it has 6 O at 2.01 to 2.14 Å, where Al had 6 O at 1.86 to 1.97 Å. At a charge of −1, with one unpaired electron and 60% of the atoms' spin on one As, it has 3 O at 1.97 Å, where Al had 6 O at 1.86 to 1.97 Å (of which 3 O are now 2.58 Å away), and lies 0.6 Å off the site. At a charge of −2, it has 3 O at 1.99 Å, where Al had 6 O at 1.86 to 1.97 Å (of which 3 O are now 2.78 Å away), and lies 0.8 Å off the site. At a charge of −4, it has 1 O at 1.88 Å, where Al had 6 O at 1.86 to 1.97 Å (of which 5 O are now 2.44 to 3.24 Å away), and lies 1.1 Å off the site, and one O atom has moved 1.5 Å off its site.", "The defect's own relaxation in HSE06 gained 0.01 eV at +2, 0.01 eV at +1, 0.01 eV at 0, 0.00 eV at −1, 0.01 eV at −2, 0.01 eV at −3 and 0.02 eV at −4.", "The following capture's numbers are only for information, and aren't settled, since one of its two states isn't counted as stable. At a charge of +2 the defect can capture an electron from the conduction-band bottom, which frees 4.16 eV. The atoms then move, by 1.6 amu^½ Å in mass-weighted distance, and give 2.10 eV to phonons, so the emission peaks at 2.06 eV. Of that relaxation, 0.49 eV is the correction for the cell's size, mostly for the ions' polarisation beyond it. The motion and its forces are only those within the cell. By the forces that set off that motion, the phonons' mean energy is 92 meV, and so the Huang–Rhys factor is 23. That makes the band 1.03 eV wide at half its height in the cold, and 1.06 eV at 300 K. The two states' parabolas cross 0.51 eV up, which is the classical barrier to capture without light. Any error in HSE06's gap passes into these energies. This capture is at the level (+2/+1), 3.96 eV above the valence-band top and 4.16 eV below the conduction-band bottom. That isn't among the levels above, since the state at a charge of +1 misses being stable by 0.26 eV where it comes nearest. In that state, with one unpaired electron and 65% of the atoms' spin on one As and three O, it has 6 O at 1.91 to 2.01 Å, where Al had 6 O at 1.86 to 1.97 Å.", "The search stops at a charge of −4, though the defect may have room for more electrons. So a level may be missing where the Fermi level is high.", "HSE06 often makes so wide a gap too narrow, by a few tenths of an eV or, in the widest, by over 2 eV, so levels may lie further from one edge or both than is given, and one just inside the true gap may be missed."], "on DD-RSH-CAM": ["Our DFT code then relaxed the perfect cell and seven of the defect's structures in DD-RSH-CAM, on the same lattice. The perfect cell's atoms hardly moved. The valence-band top and the gap of 9.99 eV are DD-RSH-CAM's by our DFT code for the crystal's own cell, whose atoms were relaxed likewise, but on a k-mesh and with its symmetry kept. That widened the gap by 0.01 eV. DD-RSH-CAM's share of exact exchange falls from 100% at short range to 32% at long range, which is the inverse of the crystal's electronic permittivity, and is half way between at 0.3 Å.", "At each structure's end our DFT code searched for a lower electronic state, with the net spin free. The atoms were held in that search, so it can miss a state that is lower only once they have moved. For the states that count it found none more than 0.03 eV lower.", "With r²SCAN, VASP also relaxed the states that are stable or nearly so in a larger supercell, of 190 atoms whose images lie 12.7 Å apart, and corrected them likewise. That changed their energies by 0.00 eV at +2, −0.01 eV at +1, −0.05 eV at 0, −0.11 eV at −1, −0.21 eV at −2, −0.39 eV at −3 and −0.48 eV at −4. DD-RSH-CAM wasn't run in that cell, and its energies at those charges are given the same changes. A still larger cell might move a level by up to as much again, either way. Any other charge takes the change of the nearest one that was repeated.", "As the Fermi level rises through the gap, the defect's charge goes from +2 to 0, then −1, then −2, then −4. (+2/0) lies 5.22 eV above the valence-band top and 4.77 eV below the conduction-band bottom. It takes more than one electron at once (negative U), and there the charge +1 lies 0.40 eV higher. (0/−1) lies 7.19 eV above the valence-band top and 2.80 eV below the conduction-band bottom. (−1/−2) lies 7.64 eV above the valence-band top and 2.35 eV below the conduction-band bottom. (−2/−4) lies 8.70 eV above the valence-band top and 1.29 eV below the conduction-band bottom. It takes more than one electron at once (negative U), and there the charge −3 lies 0.22 eV higher.", "Counting from the valence-band top, the study from r²SCAN's energies, in HSE06's gap of 8.1 eV, has (+2/0) at 3.67 eV; (0/−1) at 6.16 eV; (−1/−2) at 6.63 eV; (−2/−4) at 7.62 eV. That puts (+2/0) 4.44 eV, (0/−1) 1.95 eV, (−1/−2) 1.48 eV and (−2/−4) 0.49 eV below HSE06's conduction-band bottom.", "At a charge of +2, it has 6 O at 1.78 to 1.87 Å, where Al had 6 O at 1.86 to 1.97 Å. At a charge of 0, it has 6 O at 2.01 to 2.13 Å, where Al had 6 O at 1.86 to 1.97 Å. At a charge of −1, with one unpaired electron and 61% of the atoms' spin on one As, it has 3 O at 1.96 Å, where Al had 6 O at 1.86 to 1.97 Å (of which 3 O are now 2.60 Å away), and lies 0.6 Å off the site. At a charge of −2, it has 3 O at 1.99 Å, where Al had 6 O at 1.86 to 1.97 Å (of which 3 O are now 2.82 Å away), and lies 0.8 Å off the site. At a charge of −4, it has 1 O at 1.86 Å, where Al had 6 O at 1.86 to 1.97 Å (of which 5 O are now 2.50 to 3.28 Å away), and lies 1.2 Å off the site, and one O atom has moved 1.5 Å off its site.", "The defect's own relaxation in DD-RSH-CAM gained 0.05 eV at +2, 0.04 eV at +1, 0.01 eV at 0, 0.02 eV at −1, 0.03 eV at −2, 0.05 eV at −3 and 0.09 eV at −4.", "The following capture's numbers are only for information, and aren't settled, since one of its two states isn't counted as stable. At a charge of +1 the defect can capture an electron from the conduction-band bottom, which frees 5.17 eV. The atoms then move, by 1.5 amu^½ Å in mass-weighted distance, and give 1.74 eV to phonons, so the emission peaks at 3.43 eV. Of that relaxation, 0.49 eV is the correction for the cell's size, mostly for the ions' polarisation beyond it. The motion and its forces are only those within the cell. By the forces that set off that motion, the phonons' mean energy is 93 meV, and so the Huang–Rhys factor is 19. That makes the band 0.95 eV wide at half its height in the cold, and 0.97 eV at 300 K. The two states' parabolas cross 1.7 eV up, which is the classical barrier to capture without light. Any error in DD-RSH-CAM's gap passes into these energies. This capture is at the level (+1/0), 4.82 eV above the valence-band top and 5.17 eV below the conduction-band bottom. That isn't among the levels above, since the state at a charge of +1 misses being stable by 0.40 eV where it comes nearest. In that state, with one unpaired electron and 67% of the atoms' spin on one As and three O, it has 6 O at 1.92 to 2.00 Å, where Al had 6 O at 1.86 to 1.97 Å.", "The search stops at a charge of −4, though the defect may have room for more electrons. So a level may be missing where the Fermi level is high.", "In our tests on oxides of Zn, Cd or main-group metals, DD-RSH-CAM's gap was usually wider than the measured one, in nine of them by 0.7 eV on average. So this gap may be too wide, and levels may lie nearer one edge or both than is given."]}, "run_times": ["HSE06 single point, with a search for lower states, in our DFT code (80 atoms): 145 s on 8 vCPUs (AMD EPYC).", "HSE06 relaxation, with a search for lower states, in our DFT code (80 atoms): 60 s on 8 vCPUs (AMD EPYC).", "HSE06 band edges of the host in our DFT code (10 atoms): 10 s on 16 vCPUs (AMD EPYC).", "HSE06 relaxation of the host's own cell in our DFT code (10 atoms): 27 s on 8 vCPUs (Intel Xeon).", "HSE06 band edges of the host in our DFT code (10 atoms): 23 s on 8 vCPUs (AMD EPYC).", "HSE06 relaxation, with a search for lower states, in our DFT code, 7 runs (80 atoms): 15 to 23 s each on one H200.", "DD-RSH-CAM single point, with a search for lower states, in our DFT code (80 atoms): 190 s on 8 vCPUs (AMD EPYC).", "DD-RSH-CAM relaxation, with a search for lower states, in our DFT code (80 atoms): 142 s on 8 vCPUs (AMD EPYC).", "DD-RSH-CAM band edges of the host in our DFT code (10 atoms): 16 s on 16 vCPUs (AMD EPYC).", "DD-RSH-CAM relaxation of the host's own cell in our DFT code (10 atoms): 128 s on 8 vCPUs (Intel Xeon).", "DD-RSH-CAM band edges of the host in our DFT code (10 atoms): 110 s on 8 vCPUs (Intel Xeon).", "DD-RSH-CAM relaxation, with a search for lower states, in our DFT code, 7 runs (80 atoms): 17 to 31 s each on one H200.", "HSE06 single point, with a search for lower states, in our DFT code (80 atoms): 16 s on one H200.", "DD-RSH-CAM single point, with a search for lower states, in our DFT code (80 atoms): 15 s on one H200.", "HSE06 single point of a reference in our DFT code, 2 runs (1 to 2 atoms): 11 to 57 s each on 8 vCPUs (AMD EPYC).", "r²SCAN single point, with a search for lower states, in our DFT code, 6 runs (80 atoms): 39 to 52 s each on 8 vCPUs (AMD EPYC, Intel Xeon).", "r²SCAN single point of a reference in our DFT code, 2 runs (1 to 2 atoms): 3 to 6 s each on 8 vCPUs (AMD EPYC).", "G₀W₀ of the host in our DFT code (10 atoms): 29 s on 16 vCPUs (Intel Xeon).", "G₀W₀ of a doped supercell in our DFT code, 4 runs (80 atoms): 59 to 140 s each on 16 vCPUs (AMD EPYC)."]}